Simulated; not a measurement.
{"title": "A matched pair for the selective deposition of Mo: MoF₆, with butanal as the inhibitor, on W(110) and on Si₃N₄", "precursor": "MoF₆ [molybdenum hexafluoride]", "inhibitor": "butanal", "co-reactant": "H₂ [hydrogen]", "series": ["Selective deposition: each precursor, after butanal, on two surfaces. The first is bare W(110), and the second is amorphous Si₃N₄ with 4.3 NH₂ and 4.3 NH per nm²", "Selective deposition: MoF₆ [molybdenum hexafluoride], after each inhibitor, on two surfaces. The first is bare W(110), and the second is amorphous Si₃N₄ with 4.3 NH₂ and 4.3 NH per nm²"], "method": "Plane-wave PAW DFT, on periodic slabs. Learned potentials quenched any glass and proposed the poses and paths, and r²SCAN+rVV10 refined the lowest, so it gives the structures, bond lengths and charges. The other functionals' energies are single points on those structures, with hybrids only where the slab has a gap. A lower pose or path may exist, and only a few sorts of first reaction were searched. On a layer those were up to three sorts at what is left of the surface, and one attack on the inhibitor.", "known_errors": "Such calculations failed our test of whether they predict a measured selectivity. A kinetic rule, which we fixed beforehand, turned their energies into a call of growth on one surface, on the other, or with no selectivity. It was right for 22 of 50 published cases (44%), where always saying “no selectivity” is right for 25. Of the 25 selective cases it got 6 and had 3 backwards, and it called 9 of the other 25 selective. Where all the functionals agreed it was right for 19 of 38. On 24 further cases it got 11, as does that same guess. This tests the slabs, the energies and that rule together, and says nothing of any one energy's accuracy. The simpler comparisons of rates that are given here weren't tested themselves, and neither they nor the methods' agreement should be read as a forecast of whether or where a film grows. Each surface is one small, ideal patch, which is taken to stay as it is. A rate is that of the most reactive site that was found, however scarce, so a face with few such sites can seem as reactive as one with many. Steps, grain boundaries, dirt, later reactions, the precursor's decomposition in the gas and the growth of nuclei are left out, so a ratio of first steps' rates isn't a film's selectivity. This method's transition states missed our check against measurements: r²SCAN+rVV10 put 18 of 19, mostly of small molecules on silicon and metals, lower against the gas than experiments do, and was off by 0.38 eV on average (76% of their mean size, or 3.7 decades in a rate at 250 °C), and rev-vdW-DF2 by 0.30 eV (59%). A second check judged r²SCAN+rVV10's mean errors by pass marks that we fixed beforehand. Its measurements are mostly of small molecules, and its desorptions mostly of weakly bound ones, near 200 K. The 55 free-energy barriers to desorption from metals were 22% off, mostly too high, which passes, but is no better than guessing one value for all (rev-vdW-DF2 was 30% off, mostly too low, and misses). Without Au and Ag r²SCAN+rVV10's error is 32%, which would miss. The 31 on bare oxides and graphite were 18% off, which passes (rev-vdW-DF2 was 29% off, and misses). The 20 prefactors of desorption were 1.5 decades off, mostly too high, which only just passes, but is no better than guessing one value for all. The 16 free-energy barriers to a first reaction on metals were 26% off, mostly too low, which misses (rev-vdW-DF2 was 26% off, mostly too low, and misses). The 14 free-energy barriers to a layer's decomposition on metals were 51% off, mostly too high, which misses, and is no better than guessing one value for all (rev-vdW-DF2 was 50% off, and misses). The worst was four times too high, in a perfect layer that left its fragments no free site, and 3 more layers gave no value. The 10 chances that a precursor reacts at a collision were 4.2 decades off, too high in 8, which misses, and is no better than guessing one value for all (rev-vdW-DF2 was 4.0 decades off, too high in 8, and misses). About half of those references are our estimates from the dose that saturates a face, whereas the calculation is for its best site. The 12 chances that H₂ or CH₄ reacts at a collision with a metal were 1.6 decades off, too high in 12, which passes (rev-vdW-DF2 was 1.0 decades off, too high in 10, and passes). The 43 full layers' densities were 27% off, which misses. On metals the outcome was right for 42 of 43 molecules that react on heating, and 18 of 27 that leave whole, which misses. Another 5 of its slowest cases hadn't ended. No rate was checked for a precursor of Mo, Ru or Hf, on a native oxide, or for any precursor on a layer. The Si₃N₄ slab isn't in its lowest form. The values here count from the slab as it was prepared, unless they say otherwise.", "definitions": "Energies are electronic ones, in eV, with no zero-point term. A binding energy, a top and a reaction energy count from the surface and the molecule apart, and are negative where they lie lower. A reaction's top is its highest saddle, or what stands in for one, and its products may lie higher still. Its barrier is that top above the whole molecule's bound state, as it's given. No barrier was searched between that state and the gas or a path's start, so the desorption barrier is taken as the binding's size. A reaction's values are those of the site where its path was followed, and its product may lie lower at another. A table of the fastest reaction's rates takes each method's own fastest at each temperature. But on a layer each reaction's way in from the gas was followed too, and gives the top where it's the harder step. A layer's loss counts from the intact layer, with any co-reactant apart. It's that of one of the better-held molecules, so a weaker one may go sooner, and the last ones later. A method that has no value for it is given r²SCAN+rVV10's in the fates. Those and the uptakes are a freshly dosed layer's, before any co-reactant. A star marks what is bound to the surface, and ·H a molecule or ligand that has taken up a hydrogen.", "rates": {"about": "Rates are by transition-state theory, from each named method's energies on r²SCAN+rVV10's structures, with a value for each temperature. The spread is the range of the methods' logarithms. rev-vdW-DF2 and optB88-vdW are close kin, so their agreement shows little. Gases are ideal, with their translation, rigid rotation, symmetry number and spin. Calculated vibrations are r²SCAN+rVV10's harmonic ones, of the whole molecule and of the surface's light atoms that it engages. A small imaginary one counts as real, and any under 50 cm⁻¹ is raised to that. Estimated vibrations come from a rule of ours, which turns a gas's rigid motions into soft vibrations and is fitted to calculated ones, so their prefactors are only typical ones. On 919 calculated states, most of them outside that fit, it misses the free energy's thermal part by 12% on average (about 13-fold in a rate at 280 °C), and by far more with bulky ligands, so it's shifted to match a like calculated state where there is one. Every site is taken to cover 0.2 nm², to match the calculated one, to ignore its neighbours and to trap each molecule that strikes it while it's empty. Desorption follows from that by detailed balance. “At once” marks a constant over kT/h, about 10¹³ s⁻¹, where this theory fails and no spread is given. A reaction's rate is how fast an unreacted site is converted for good, if that were its only reaction. A product can fall back until its by-product leaves, or until a further step uses it up, which is assumed to take a second. Only the time that a site spends unreacted is counted, so a rate can exceed that step's. A layer's group that leaves as a molecule counts as lost only once it's in the gas. An H atom that splits off an arriving molecule on a metal is assumed not to return. The rate includes the wait for a molecule, so it can't exceed the collisions, and methods that all reach that limit may still differ on the barrier. Tunnelling, other conformers and a weakly bound molecule's free gliding are left out, so the spread isn't the whole error. These are single steps on an ideal face, and not rates of growth.", "celsius": [250, 400, 550], "pressures_Pa": {"precursor": 10, "inhibitor": 100, "co-reactant": 100}}, "surfaces": {"W(110)": {"is": "bare W(110)", "work_function_eV": {"r²SCAN+rVV10": 4.99}}, "Si₃N₄": {"is": "amorphous Si₃N₄ with 4.3 NH₂ and 4.3 NH per nm²", "note": "This is one patch of 1.2 nm² of one glass, whose sites differ from each other and from other patches'. Its top has tetrahedra that share an edge, which may be unusually reactive.", "slab's_band_edges_from_the_vacuum_eV": {"r²SCAN+rVV10": {"highest_filled": -4.53, "lowest_empty": -0.76}, "HSE06-D3(BJ)": {"highest_filled": -5.15, "lowest_empty": -0.75}}}}, "precursor_on_the_clean_surfaces": {"W(110)": {"cell": "1.13 nm², 64 atoms before the gas, 3×3 k-points and 570 eV", "whole_molecule": {"held_by": "4 bonds between its F and the face's W and 2 bonds between its Mo and the face's W", "shortest_distances_Å": {"its F to the face's W": 2.05, "its Mo to the face's W": 3.19}, "its_most_stretched_bond": "Mo–F, by 15%", "bader_charge_of_the_bound_molecule_e": -1.7, "binding_energy_eV": {"r²SCAN+rVV10": -3.48, "rev-vdW-DF2": -2.59, "optB88-vdW": -2.76, "spread": "0.89 eV (26%)"}, "vibrations": "calculated", "desorption": {"log10_prefactor_per_second_at_400_C": 16.0, "log10_rate_constant_per_second": {"r²SCAN+rVV10": [-16.4, -9.1, -4.5], "rev-vdW-DF2": [-7.8, -2.4, 0.9], "optB88-vdW": [-9.4, -3.7, -0.1], "spread": [8.6, 6.7, 5.4]}}}, "fastest_reaction_by_r²SCAN+rVV10_at_400_C": {"equation": "MoF₆ → MoF₄* + F* + F*, in which further bonds part too", "doubts": ["Some of these results are doubtful; see the notes after them."], "sort": "scission of its Mo–F bond", "lengths_at_its_top_Å": {"Mo–F, parting": 2.26}, "bader_charge_of_the_gas's_atoms_at_its_end_e": -3.01, "reaction_energy_eV": {"r²SCAN+rVV10": -5.88, "rev-vdW-DF2": -4.99, "optB88-vdW": -5.07, "spread": "0.89 eV (15%)"}, "vibrations": "calculated and estimated", "log10_prefactor_per_second_at_400_C": 12.7, "notes_on_the_results": {"doubts": ["One of its bonds parts where no saddle was located, so its saddle is that of another stage.", "Its saddle is very loose, or another motion's.", "Bonds other than its own changed too, and the energies include that.", "Its reaction energy is that of a lower form of the product, to which no way was calculated."]}}, "other_reactions": [{"equation": "MoF₆ → MoF₄* + F* + F*", "doubts": ["Some of these results are doubtful; see the notes after them."], "r²SCAN+rVV10": {"reaction_energy_eV": -5.97}, "notes_on_the_results": {"doubts": ["No path was found.", "Its reaction energy is that of a lower form of the product, to which no way was calculated."]}}]}, "Si₃N₄": {"cell": "1.16 nm², 105 atoms before the gas, 1×1 k-points and 570 eV", "whole_molecule": {"held_by": "1 bond between its Mo and the face's N and 4 hydrogen bonds between its F and the face's H", "shortest_distances_Å": {"its Mo to the face's N": 2.32, "its F to the face's H": 2.12}, "bader_charge_of_the_bound_molecule_e": -0.38, "binding_energy_eV": {"r²SCAN+rVV10": -1.23, "rev-vdW-DF2": -0.95, "optB88-vdW": -1.14, "HSE06-D3(BJ)": -1.15, "spread": "0.28 eV (23%)"}, "vibrations": "calculated", "desorption": {"log10_prefactor_per_second_at_400_C": 17.3, "log10_rate_constant_per_second": {"r²SCAN+rVV10": [7.0, 9.3, 10.8], "rev-vdW-DF2": [9.7, 11.4, 12.5], "optB88-vdW": [7.9, 10.0, 11.3], "HSE06-D3(BJ)": [7.8, 9.9, 11.3], "spread": [2.7, 2.1, 1.7]}}}, "fastest_reaction_by_r²SCAN+rVV10_at_400_C": {"equation": "N–H* + MoF₆ → N–MoF₅* + HF", "doubts": ["Some of these results are doubtful; see the notes after them."], "sort": "exchange of its F with the face's N–H", "lengths_at_its_top_Å": {"N–H, parting": 1.43, "Mo–F, parting": 1.9, "Mo–N, forming": 2.2}, "reaction_energy_with_the_by_product_in_the_gas_eV": {"r²SCAN+rVV10": -0.37, "rev-vdW-DF2": -0.33, "optB88-vdW": -0.47, "HSE06-D3(BJ)": -0.64, "spread": "0.31 eV (84%)"}, "desorption_barrier_of_the_by_product_eV": {"r²SCAN+rVV10": 0.44, "rev-vdW-DF2": 0.39, "optB88-vdW": 0.44, "HSE06-D3(BJ)": 0.35, "spread": "0.09 eV (20%)"}, "vibrations": "calculated", "log10_prefactor_per_second_at_400_C": 12.1, "notes_on_the_results": {"doubts": ["Another proposed path, which might be lower, came to nothing in DFT."]}}, "other_reactions": [{"equation": "MoF₆ → MoF₅* + F*, opening one of the face's Si–N bonds", "r²SCAN+rVV10": {"reaction_energy_eV": -1.85}, "notes_on_the_results": {"doubts": ["At 400 °C its product mostly falls back."]}}]}}, "inhibitor_on_the_clean_surfaces": {"W(110)": {"cell": "1.13 nm², 64 atoms before the gas, 3×3 k-points and 540 eV", "whole_molecule": {"held_by": "2 bonds between its O and the face's W and 4 bonds between its C and the face's W", "shortest_distances_Å": {"its O to the face's W": 2.07, "its C to the face's W": 2.24}, "its_most_stretched_bond": "C–O, by 20%", "bader_charge_of_the_bound_molecule_e": -1.05, "binding_energy_eV": {"r²SCAN+rVV10": -2.76, "rev-vdW-DF2": -2.35, "optB88-vdW": -2.26, "spread": "0.50 eV (18%)"}, "vibrations": "calculated", "desorption": {"log10_prefactor_per_second_at_400_C": 18.5, "log10_rate_constant_per_second": {"r²SCAN+rVV10": [-7.7, -1.8, 1.9], "rev-vdW-DF2": [-3.8, 1.2, 4.3], "optB88-vdW": [-2.9, 1.9, 4.9], "spread": [4.8, 3.7, 3.0]}}}, "fastest_reaction_by_r²SCAN+rVV10_at_400_C": {"equation": "butanal → C₄H₇O* + H*, by C–H scission", "doubts": ["Some of these results are doubtful; see the notes after them."], "sort": "scission of one of its C–H bonds", "lengths_at_its_top_Å": {"C–H, parting": 1.56}, "bader_charge_of_the_gas's_atoms_at_its_end_e": -1.64, "vibrations": "calculated", "log10_prefactor_per_second_at_400_C": 13.3, "notes_on_the_results": {"doubts": ["By r²SCAN+rVV10 at 400 °C its H could return within a second, so its rate holds only if that H is carried off.", "Its reaction energy is that of a lower form of the product, to which no way was calculated."]}}}, "Si₃N₄": {"cell": "1.16 nm², 105 atoms before the gas, 1×1 k-points and 540 eV", "whole_molecule": {"held_by": "1 hydrogen bond between its O and the face's H", "shortest_distances_Å": {"its O to the face's H": 2.05}, "bader_charge_of_the_bound_molecule_e": -0.04, "binding_energy_eV": {"r²SCAN+rVV10": -0.71, "rev-vdW-DF2": -0.63, "optB88-vdW": -0.8, "HSE06-D3(BJ)": -0.74, "ωB97M-V": -0.75, "spread": "0.17 eV (24%)"}, "vibrations": "calculated", "desorption": {"log10_prefactor_per_second_at_400_C": 16.7, "log10_rate_constant_per_second": {"r²SCAN+rVV10": [11.2, 12.5, 13.2], "rev-vdW-DF2": [12.0, 13.1, "at once"], "optB88-vdW": [10.4, 11.8, 12.7], "HSE06-D3(BJ)": [11.0, 12.3, 13.0], "ωB97M-V": [10.9, 12.2, 13.0], "spread": [1.6, 1.3, null]}}}, "fastest_reaction_by_r²SCAN+rVV10_at_400_C": {"equation": "butanal → C₄H₈O*, with new covalent bonds", "doubts": ["Some of these results are doubtful; see the notes after them."], "sort": "a reaction in which the face's Si–N bond parts", "lengths_at_its_top_Å": {"Si–N, parting": 1.89, "O–Si, forming": 2.53, "C–N, forming": 1.55}, "bader_charge_of_the_gas's_atoms_at_its_end_e": -0.49, "vibrations": "calculated", "log10_prefactor_per_second_at_400_C": 11.1, "notes_on_the_results": {"doubts": ["By r²SCAN+rVV10 at 400 °C its product mostly falls back, so its rate rests on the assumed further step, and would be higher if that is quicker."]}}, "other_reactions": [{"equation": "N–H* + butanal → N–(butanal·H)* (one of its paths)", "doubts": ["Some of these results are doubtful; see the notes after them."], "notes_on_the_results": {"doubts": ["At 400 °C its product mostly falls back.", "A neighbouring proton served, and at the path's end its group hasn't got the reacting group's own in return.", "Its reaction energy is that of a lower form of the product, to which no way was calculated."]}}, {"equation": "N–H* + butanal → N–(butanal·H)* (one of its paths)", "doubts": ["Some of these results are doubtful; see the notes after them."], "notes_on_the_results": {"doubts": ["At 400 °C its product mostly falls back.", "Its reaction energy is that of a lower form of the product, to which no way was calculated."]}}, {"equation": "NH₂* + butanal → N=C₄H₈* + H₂O"}]}}, "inhibitor_layers": {"W(110)": {"form": "a layer of C₄H₇O from butanal, held by O–W and C–W bonds (butanal → C₄H₇O* + ½ H₂)", "height_Å": 5.2, "bonds_to_the_face": {"C–W": {"mean_Å": 2.38}, "O–W": {"for_each_molecule": 1.5, "mean_Å": 2.09}}, "share_of_the_face_hidden_from_above": 0.92, "widest_opening_from_above_Å": 1.2, "widest_opening_with_one_missing_Å": 2.7, "energy_of_adding_the_first_eV": {"r²SCAN+rVV10": -2.32, "rev-vdW-DF2": -2.05, "optB88-vdW": -1.98, "spread": "0.34 eV (15%)"}, "loss_by_H₂": {"equation": "C₄H₇O* + H₂ → butanal + H*", "doubts": ["Some of these results are doubtful; see the notes after them."], "reaction_energy_with_the_by_product_in_the_gas_eV": {"r²SCAN+rVV10": 1.38, "rev-vdW-DF2": 1.34, "optB88-vdW": 1.43, "spread": "0.09 eV (7%)"}, "the_same_with_the_product_settled_to_a_lower_form_which_the_rates_do_not_use_eV": {"r²SCAN+rVV10": 1.15, "rev-vdW-DF2": 1.12, "optB88-vdW": 1.2, "spread": "0.08 eV (7%)"}, "vibrations": "calculated", "log10_rate_per_molecule_per_second": {"r²SCAN+rVV10": [-7.3, -4.6, -3.0], "rev-vdW-DF2": [-7.4, -4.8, -3.1], "optB88-vdW": [-7.3, -4.8, -3.1], "spread": [0.1, 0.2, 0.1]}, "notes_on_the_results": {"doubts": ["Its saddle is very loose, or another motion's.", "The layer is crowded, in that its weakest molecule gains 0.4 eV less than a lone one in r²SCAN+rVV10. Any one molecule's loss can relieve that, so a fast loss may only thin the layer."]}}}, "Si₃N₄": {"doubts": ["Some of these results are doubtful; see the notes after them."], "height_Å": 5.4, "bonds_to_the_face": {"C–N": {"mean_Å": 1.43}, "O–Si": {"mean_Å": 1.67}}, "face's_protons_left_in_the_cell": {"N–H": 15}, "energy_of_adding_the_first_eV": {"r²SCAN+rVV10": -1.64, "rev-vdW-DF2": -1.47, "optB88-vdW": -1.55, "HSE06-D3(BJ)": -1.67, "ωB97M-V": -1.63, "spread": "0.20 eV (12%)"}, "notes_on_the_results": {"doubts": ["By r²SCAN+rVV10 this form wouldn't be taken up in 100 s at 100 Pa and then stay for a second, between 100 and 300 °C, so the layer may not form.", "The layer that we call full hides 18% of the face, not counting the face's own groups, and has an opening 9.6 Å wide. One more molecule can be added, and only our criterion on its energy stops the layer there."]}}}, "precursor_on_a_full_layer": {"W(110)": {"cell": "1.48 nm², with 156 atoms in the slab and its layer, 2×2 k-points and a cutoff of 570 eV", "doubts": ["Some of these results are doubtful; see the notes after them."], "not_searched": ["The clean face's reaction MoF₆ → MoF₄* + F* + F* wasn't searched here."], "whole_molecule": {"held_by": "the charge that it has traded with the surface, with no bond or hydrogen bond, going by distances", "shortest_distances_Å": {"its F to an inhibitor's H": 2.22}, "height_of_its_Mo_above_the_undisturbed_layer's_highest_heavy_atom_Å": 0.9, "bader_charge_of_the_bound_molecule_e": -0.7, "binding_energy_eV": {"r²SCAN+rVV10": -1.17, "rev-vdW-DF2": -0.89, "optB88-vdW": -1.15, "spread": "0.28 eV (24%)"}, "vibrations": "estimated", "desorption": {"log10_prefactor_per_second_at_400_C": 15.3, "log10_rate_constant_per_second": {"r²SCAN+rVV10": [5.4, 7.7, 9.0], "rev-vdW-DF2": [8.1, 9.7, 10.7], "optB88-vdW": [5.6, 7.8, 9.2], "spread": [2.7, 2.0, 1.7]}}}, "notes_on_the_results": {"doubts": ["The bound precursor is partly or wholly an ion, with no bond to the face or the layer. Such ions repel, so this binding holds only for about one to a cell, and doesn't show that they would fill the sites. No hybrid checked that transfer of charge, which semilocal functionals tend to overstate."]}}, "Si₃N₄": "It wasn't calculated, since this layer isn't shown to stay at any of these temperatures, by any of the methods."}, "precursor_on_a_layer_with_one_molecule_missing": {"W(110)": {"cell": "1.48 nm², with 144 atoms in the slab and its layer, 2×2 k-points and a cutoff of 570 eV", "not_searched": ["No further reaction was searched, since in the learned potential the precursor reacts freely with the face itself."], "whole_molecule": {"held_by": "bonding of its F to the face's W and bonding of its Mo to an inhibitor's O", "shortest_distances_Å": {"its F to the face's W": 1.98}, "height_of_its_Mo_above_the_undisturbed_layer's_highest_heavy_atom_Å": -1.4, "bader_charge_of_the_bound_molecule_e": -1.48, "binding_energy_eV": {"r²SCAN+rVV10": -3.48, "rev-vdW-DF2": -2.55, "optB88-vdW": -2.89, "spread": "0.93 eV (27%)"}, "vibrations": "estimated", "desorption": {"log10_prefactor_per_second_at_400_C": 16.6, "log10_rate_constant_per_second": {"r²SCAN+rVV10": [-15.9, -8.6, -4.1], "rev-vdW-DF2": [-7.0, -1.7, 1.6], "optB88-vdW": [-10.3, -4.3, -0.5], "spread": [8.9, 6.9, 5.7]}}}, "fastest_reaction_by_r²SCAN+rVV10_at_400_C": {"equation": "MoF₆ → MoF₅* + F*", "doubts": ["Some of these results are doubtful; see the notes after them."], "sort": "scission of its Mo–F bond", "lengths_at_its_top_Å": {"Mo–F, parting": 2.48}, "reaction_energy_eV": {"r²SCAN+rVV10": -3.58, "rev-vdW-DF2": -2.65, "optB88-vdW": -3.0, "spread": "0.93 eV (26%)"}, "vibrations": "estimated", "log10_prefactor_per_second_at_400_C": 13.2, "notes_on_the_results": {"doubts": ["By r²SCAN+rVV10 at 400 °C its product mostly falls back, so its rate rests on the assumed further step, and would be higher if that is quicker, as when its parts move apart on the metal or one of them desorbs."]}}, "other_reactions": [{"equation": "MoF₆ → its products* (Mo–F parted)", "doubts": ["Some of these results are doubtful; see the notes after them."], "r²SCAN+rVV10": {"reaction_energy_eV": -3.22}, "notes_on_the_results": {"doubts": ["No barrier was found.", "At 400 °C its product mostly falls back.", "That nothing hinders its way from the gas is the learned potential's finding alone."]}}]}, "Si₃N₄": "It wasn't calculated, since this layer isn't shown to stay at any of these temperatures, by any of the methods."}, "comparison": {"about": "These are calculated steps on ideal slabs, and no forecast of whether or where a film grows, even where the methods agree. A rule that we built on such steps called 22 of 50 published cases of selective deposition rightly (44%), where always saying “no selectivity” gets 25. What follows comes from the same states as the rates above. The precursor's uptake is how often an empty site gains it for at least a second. Where the bound molecule stays that long, every collision is assumed to count, less any that a calculated saddle before that state turns back. Otherwise it's the collisions times the chance of its likeliest reaction that leaves its central atom there. It has a range where a product can fall back or carry that atom off, or where the whole molecule, if it ignored its neighbours, would fill most sites but leaves within a second, as the further step that uses that state up takes a second or no time. Where r²SCAN+rVV10 has a by-product leave within that second, its calculated exit is the further step, and gives no range. By our own criterion the inhibitor stays where a lone molecule takes the layer's form within 100 s at 100 Pa, and then can't return to the gas within a second. A form that loses an H to a metal, or an acidic one to a bare metallic nitride's N or a metal's adsorbed O (whose hop to the metal is assumed), stays instead unless it's over 0.2 eV uphill in free energy, with that H adsorbed or gone as H₂ at 0.1 Pa, and always where we lack the H's energy. The layer is then taken to be complete, unless heat removes one of its molecules, or takes one over the top of a scission on a metal (other than a β hydrogen's), within a second, which may only thin it, and the precursor then has no rate. Nor has it where a form that wouldn't last crosses such a top, or loses one of two fragments other than H, sooner than it returns to the gas. Otherwise, where no form stays the surface is taken to be clean, though a few molecules may still break there, and where only another form does, whose layer wasn't calculated, the precursor has no rate. A layer is full by our own cut-off on what a further molecule gains, and a missing molecule's site is as it was before the inhibitor came. Further bonds, cross-links and reactions of a molecule's leftover ligands are left out, and only a few sorts of loss were searched. A form that has given off a by-product is assumed not to return, though on a hydroxylated oxide it might, by taking a neighbouring OH's proton.", "the_inhibitor's_fate": {"W(110)": {"note": "These leave out its decomposition, which has no calculated rate.", "r²SCAN+rVV10": ["stays unless it decomposes", "stays unless it decomposes", "stays unless it decomposes"], "rev-vdW-DF2": ["stays unless it decomposes", "stays unless it decomposes", "stays unless it decomposes"], "optB88-vdW": ["stays unless it decomposes", "stays unless it decomposes", "stays unless it decomposes"]}, "Si₃N₄": {"r²SCAN+rVV10": ["reacts too slowly to stay", "doesn't stay", "doesn't stay"], "rev-vdW-DF2": ["reacts too slowly to stay", "doesn't stay", "doesn't stay"], "optB88-vdW": ["reacts too slowly to stay", "doesn't stay", "doesn't stay"], "HSE06-D3(BJ)": ["reacts too slowly to stay", "doesn't stay", "doesn't stay"], "ωB97M-V": ["reacts too slowly to stay", "doesn't stay", "doesn't stay"]}}, "log10_of_the_precursor's_uptake_on_W(110)_over_that_on_Si₃N₄": {"without the inhibitor": {"r²SCAN+rVV10": [0.2, 1.0, 1.7], "rev-vdW-DF2": [2.2, 2.9, 3.3], "optB88-vdW": [0.5, 1.8, "1.4 to 2.4"], "spread": [2.0, 1.9, 1.9]}}, "at_400_C": {"the inhibitor": "By r²SCAN+rVV10, on W(110) the inhibitor stays unless it decomposes, and on Si₃N₄ it doesn't stay. On W(110) no rate is given for the layer's loss by heat.", "without the inhibitor": "By r²SCAN+rVV10, on W(110) the precursor binds by 3.5 eV and stays, and is assumed to be taken up at every collision, which is an upper limit, as any barrier on its way in is left out. On Si₃N₄ the precursor is taken up by reacting (N–H* + MoF₆ → N–MoF₅* + HF), at about 10^3 s⁻¹. Its calculated uptake is at least tenfold faster on W(110) by all 3 methods. It's over 1 s⁻¹ on both by all 3 methods."}}, "run_times": {"about": "Measured hours of all the calculations that this pair draws on, most of which other records share. A card is a GPU.", "programs": ["dft", "dft", "PET-MAD-S 1.6.0", "simple-dftd3 1.7"], "r²SCAN+rVV10": {"core_hours": 2026.03, "card_hours": 0.47}, "rev-vdW-DF2": {"core_hours": 169.1}, "optB88-vdW": {"core_hours": 178.78}, "HSE06-D3(BJ)": {"core_hours": 1.77, "card_hours": 0.15}, "ωB97M-V": {"core_hours": 11.57, "card_hours": 0.16}, "searches, and other runs": {"core_hours": 471.54, "card_hours": 0.26}}}